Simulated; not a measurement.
{"formula": "FeAl6", "space_group": "Cmcm", "property": "a calculation that gave no result", "of": {"calculation": "a core-hole calculation", "settings": {"element": "Al", "functional": "hse06"}}, "method": {"name": "a core-hole calculation in HSE06, for the crystal as relaxed in r²SCAN", "program": "dft"}, "notes": ["The remaining notes are on the crystal's structure and ground state.", "r²SCAN puts the magnetic metals Cr, Fe and Co too low in energy beside many of their compounds, so one that has been made can seem unstable, most of all where that element is among its competing phases."], "structure": {"cell": {"a": 7.38, "b": 6.408, "c": 8.682}, "sites": [["Fe", "4c", 0, 0.0386, 0.25], ["Al", "8e", 0.1767, 0, 0], ["Al", "8f", 0, 0.3524, 0.0984], ["Al", "8g", 0.1819, 0.7088, 0.25]], "relaxed_in": "r²SCAN", "starting_structure": "a calculated one from the Materials Project"}, "ground_state": {"method": "r²SCAN", "program": "dft", "energy_above_hull_meV_per_atom": 6, "magnetic_order": "none"}, "notes_on_the_results": {"notes": ["The DFT code gave no binding energy, since with the hole the supercell's moments or occupations changed by more than it allows for a hole."]}, "run_times": {"this_calculation": ["HSE06 single point (14 atoms, 128 k-points): 89 s on 16 vCPUs (AMD EPYC).", "HSE06 ΔSCF core-level binding energy from a ground state and a spin-polarised core-hole run, with its final state rejected (56 atoms, 32 k-points): 3.2 h on 32 vCPUs (Intel Xeon).", "Together these used 102 vCPU-hours."]}}